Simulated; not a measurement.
{"fragment": "CH2CHOH", "formula": "C2H4O", "face": "Ni(111)", "about": "Part of a network of reactions for the thermal atomic layer deposition of Ni on itself. The slab was cut from the crystal at rev-vdW-DF2's lattice (a = 3.497 Å), and is 6.1 Å thick, with its lowest 50% of atoms held. It's a magnet in rev-vdW-DF2, with up to 0.7 μB on an atom, and the learned potentials that proposed its structures take no spin. In rev-vdW-DF2's tests of this slab with Cl, CO and an adatom, a finer k-mesh than the energies' moved an energy of adsorption by up to 0.01 eV (0.8%), a wider cell (where the site was the same) by 0.007 eV (0.4%), and more held layers by 0.01 eV (0.6%), where the percentages are of those energies' mean size. r²SCAN+rVV10 makes the clean slab a stronger magnet than rev-vdW-DF2 does (0.81 μB an atom against 0.65), and can stand apart on it: counted from CH₄ and H₂, it puts a C atom 0.48 eV higher, against at most 0.13 on the pure metals without spin.", "method": "Plane-wave PAW DFT. rev-vdW-DF2 made the structures and vibrations, from starts that learned potentials proposed, and r²SCAN+rVV10, optB88-vdW and RPBE are single points on those structures. optB88-vdW is close kin to rev-vdW-DF2, so their agreement shows little, and RPBE has no dispersion, so it binds large fragments too weakly. A star marks what is adsorbed. Each fragment is alone in its cell on a clean face, where a film that grows is crowded and rough. Energies are electronic, with no zero-point energy unless they say so. The slab is Ni64, with its lowest 32 atoms held, in a cell of 0.85 nm² by 22.5 Å, with a dipole correction. Its k-mesh is 2×2 shifted for structures and 3×3 shifted for energies, which are extrapolated from a Gaussian smearing of 0.2 eV. Each energy had a search for lower electronic states. rev-vdW-DF2's also tested for a magnet, and the other methods have spin only where it found one. Free molecules and solids were relaxed in rev-vdW-DF2 too, in cells and meshes of their own, and each method has one cutoff for them and the slab. Atoms count as bonded within 1.22 times the sum of their covalent radii plus 0.1 Å, and hollows of different stacking aren't told apart. Wavenumbers are with the slab held still, so by the reduced mass the stretch of a bond to one of its atoms is too low, by up to about half where that atom is much the lighter.", "search": "The learned potential PET-MAD relaxed 112 starts, which were made by docking it at random sites. It then tried 64 changes to the lowest. Another learned potential relaxed 144 more starts. DFT relaxed 5 of the proposed structures.", "known_errors": ["Against 9 binding energies of H, O and small molecules on Ru, Rh and Ir, derived from measurements, the mean absolute error was 0.33 eV (29% of the mean size) in rev-vdW-DF2, 0.49 (43%) in r²SCAN+rVV10, 0.33 (29%) in optB88-vdW and 0.29 (25%) in RPBE. In rev-vdW-DF2, all of them were too strong. RPBE's error is mostly that of NH₃ and two alkanes, which it binds too weakly or not at all. In rev-vdW-DF2, 7 differences between them of over 0.2 eV (0.61 on average) were 25% off, and 100% had the right sign. So rev-vdW-DF2 missed our pass mark (0.2 eV and 25%, with differences under 50% off and 85% right in sign). Trends between faces are barely tested. No measured case had a halogen, a precursor or a large ligand, or was on Mo or a compound.", "A random 75 early fragments were searched again, about three times as hard and from another seed. In rev-vdW-DF2 that found a state over 0.1 eV lower (3% of a mean formation energy) in 6 of them, by at most 0.8 eV. The larger ones among them had had about 50 to 65 starts on PET-MAD, where later ones have 112."], "adsorption_energy_eV": {"reaction": "CH2CHOH(g) → CH2CHOH*", "rev-vdW-DF2": -1.07, "r²SCAN+rVV10": -1.24, "optB88-vdW": -0.99, "RPBE": -0.09, "range": "1.15 eV, 136% of their mean size (0.25 eV without RPBE)", "signs": "agree"}, "formation_energy_eV": {"reaction": "2 CH4(g) + H2O(g) → CH2CHOH* + 3 H2(g)", "rev-vdW-DF2": 1.88, "r²SCAN+rVV10": 2.04, "optB88-vdW": 1.92, "RPBE": 3.07, "range": "1.19 eV, 53% of their mean size (0.16 eV without RPBE)", "signs": "agree"}, "desorption": {"about": "Whole, by detailed balance with an ideal gas, assuming that every collision sticks with no barrier, on 15 sites a nm². It may react sooner. The adsorbate's atoms vibrate harmonically on a rigid slab, with imaginary modes and those under 50 cm⁻¹ raised to that, which understates the entropy of what is loosely bound.", "°C": [200, 300, 400], "rev-vdW-DF2_zero_point_change_on_adsorbing_eV": -0.02, "free_energy_of_adsorption_at_10_Pa_eV": {"rev-vdW-DF2": [0.17, 0.43, 0.69], "r²SCAN+rVV10": [0.01, 0.27, 0.53], "optB88-vdW": [0.25, 0.51, 0.77]}, "log10_rate_constant_per_s": {"rev-vdW-DF2": [5.9, 7.8, 9.2], "r²SCAN+rVV10": [4.2, 6.4, 8.0], "optB88-vdW": [6.7, 8.5, 9.8], "range": [2.5, 2.1, 1.8]}, "unbound_at_this_structure_or_too_weakly_bound_for_a_rate_in": ["RPBE"]}, "in_rev-vdW-DF2": {"bonded": "C to 3 Ni; C to 1 Ni", "bonds_to_the_slab_Å": {"C1–Ni(s)": [2.11, 2.16, 2.18], "C4–Ni(s)": [2.0]}, "own_bonds_Å": {"C1–H2": 1.12, "C1–H3": 1.13, "C1–C4": 1.45, "C4–H5": 1.09, "C4–O6": 1.36, "O6–H7": 0.99}, "bader_charge_e": -0.15, "bader_charges_e": {"C1": -0.28, "H2": 0.05, "H3": 0.04, "C4": 0.48, "H5": 0.07, "O6": -1.05, "H7": 0.54}, "work_function_eV": {"clean": 5.33, "with_it": 4.85}, "d_band_centre_of_the_bonded_atoms_when_clean_eV": -1.46, "moment_of_the_cell_μB": {"clean": 41.45, "with_it": 40.5}, "largest_move_of_a_slab_atom_Å": 0.15, "wavenumbers_cm-1": "69 98 175 199 296 369 463 501 635 831 925 989 1062 1165 1250 1282 1390 2663 2768 3053 3418", "poses_and_their_eV_above_it_on_the_structures_mesh": [["C to 3 Ni; C to 1 Ni", 0.0], ["C to 3 Ni; C to 1 Ni", 0.02], ["C to 1 Ni (×2)", 0.1], ["C to 3 Ni; C to 1 Ni; O to 1 Ni", 0.15]], "structure_Å": "C1 0.00 0.00 1.67; H2 -0.89 0.59 2.02; H3 0.94 0.56 1.94; C4 0.03 -1.37 2.15; H5 0.96 -1.78 2.54; O6 -1.03 -1.96 2.78; H7 -1.87 -1.64 2.37; Ni(s) 1.23 0.72 0.05; Ni(s) -0.01 -1.46 0.15; Ni(s) -1.27 0.72 0.05"}, "run_times": ["a search for a fragment's poses with the learned potential PET-MAD (71 atoms): 334 s on 16 vCPUs (AMD EPYC).", "relaxations with a learned potential, and not DFT (71 atoms): 24 s on one shared H100.", "rev-vdW-DF2 relaxation of a slab, 6 runs (64 to 71 atoms): 78 to 362 s each on 16 vCPUs (AMD EPYC, Intel Xeon).", "rev-vdW-DF2 single point on a slab, with a search for lower electronic states, 3 runs (64 to 71 atoms): 136 to 168 s each on 16 vCPUs (AMD EPYC, Intel Xeon).", "r²SCAN+rVV10 single point on a slab, with a search for lower electronic states, 2 runs (64 to 71 atoms): 550 to 701 s each on 16 vCPUs (Intel Xeon).", "optB88-vdW single point on a slab, with a search for lower electronic states, 2 runs (64 to 71 atoms): 158 to 532 s each on 16 vCPUs (AMD EPYC, Intel Xeon).", "RPBE single point on a slab, with a search for lower electronic states, 2 runs (64 to 71 atoms): 248 to 316 s each on 16 vCPUs (Intel Xeon).", "rev-vdW-DF2 force constants of an adsorbate by finite differences in the DFT code, 2 runs (71 atoms): 543 to 1,122 s each on 16 vCPUs (AMD EPYC, Intel Xeon)."]}